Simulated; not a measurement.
{"formula": "K2WO2F4", "space_group": "C2/m", "property": "refractive index and optical absorption", "method": {"name": "r²SCAN by independent particles, moved to HSE06's gap, without excitons, local fields, phonons or spin–orbit coupling", "program": "dft", "known_error": "In our tests on 54 crystals with direct gaps over 1.2 eV, it missed the refractive index measured below the gap by 3% on average, while Abbe numbers were about a quarter too high, and absorption near the edge was often only half the measured."}, "notes": ["If p, d or f levels of W form a band edge, spin–orbit coupling mixes them, which can brighten a weak or forbidden transition, though not one that parity forbids, and can shrink the spread between polarisations.", "The onsets share the error of HSE06's gap. In our tests on 35 oxides of early transition metals to which it gave over 4 eV, HSE06's gap was always wider than the measured one, mostly an edge of absorption, by 1.0 eV on average.", "The remaining notes are on the crystal's structure and ground state.", "The gap in r²SCAN is typically 20 to 30% too narrow, by our tests."], "values": {"refractive_index_at_long_wavelengths": 1.69, "electronic_permittivity": 2.86, "refractive_index_at_589_nm": 1.72, "refractive_index_at_589_nm_by_polarisation": {"at 31° from c": 1.58, "along b": 1.59, "at 32° from a": 1.97}, "birefringence_at_long_wavelengths": 0.351, "birefringence_at_589_nm": 0.389, "abbe_number": 33, "onset_of_direct_absorption_at_1_per_μm_eV": 4.31, "onset_above_band_gap_eV": 0.13, "onset_of_direct_absorption_at_10_per_μm_eV": 5.85, "direct_absorption_at_589_nm_per_μm": 0, "efficiency_of_an_ideal_solar_cell_0.5_μm_thick_by_direct_absorption_percent": 0.0}, "structure": {"cell": {"a": 10.247, "b": 5.672, "c": 4.674, "beta": 91.28}, "sites": [["K", "4i", 0.3224, 0, 0.6904], ["W", "2a", 0, 0, 0], ["O", "4i", 0.1515, 0, 0.2072], ["F", "8j", 0.07, 0.2439, 0.7629]], "relaxed_in": "r²SCAN", "starting_structure": "a calculated one, made by putting other elements into a structure from the Materials Project or the Crystallography Open Database and relaxing it with the learned potential PET-OMat"}, "ground_state": {"method": "r²SCAN", "program": "dft", "energy_above_hull_meV_per_atom": 119, "magnetic_order": "none"}, "notes_on_the_results": {"notes": ["Every transition is moved up by 1.32 eV, which makes the least direct gap 4.20 eV, as in HSE06. That is also its band gap, to within 0.02 eV.", "The transition across r²SCAN's least direct gap, at Γ, is forbidden or nearly so: its Kane energy 2|p|²/m is under 0.01 eV. The first transition at that point whose mean Kane energy is 1 eV or more lies 2.01 eV higher.", "Some polarisation reaches 1 per μm at 4.26 eV, and each has done so by 5.80 eV. But they don't all reach it at once until 6.17 eV.", "Up to 11 eV, the mean ε₂, smoothed by 0.1 eV, has 6 peaks, of which the lowest in energy and the most prominent are 0.34 at 4.8 eV, 10 at 6.5 eV, 2.3 at 7.8 eV and 1.5 at 9.7 eV.", "The remaining notes are on the crystal's structure and ground state.", "The crystal lies 119 meV per atom above another structure of this formula, one built by analogy with a form of Na₂WO₂F₄, in space group Pbcn."]}, "run_times": {"this_property": ["HSE06 single point with band energies (9 atoms, 72 k-points, bands at 3 k-points): 13 s on 16 vCPUs (Intel Xeon).", "r²SCAN single point with independent-particle optics (9 atoms, 120 k-points, 60-point k-mesh for the optics, 70 bands, k·p interpolation between the k-points): 57 s on 4 vCPUs (Intel Xeon).", "r²SCAN single point with independent-particle optics (9 atoms, 120 k-points, 1 k-point for the optics, 21 empty bands): 18 s on 4 vCPUs (Intel Xeon).", "Together these used 8.5 vCPU-minutes."]}}